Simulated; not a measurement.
{"formula": "Sr2Zn7F18", "space_group": "P-1", "property": "electric field gradients and quadrupole couplings", "method": {"name": "r²SCAN", "program": "dft", "known_error": "In our tests on 74 crystals, 83 quadrupole couplings of various elements lay typically 10% from the measured ones, and within 25% four times in five, though small ones can be far off."}, "notes": ["The gradients are for atoms at rest. Vzz is the tensor's principal value of largest size. A coupling is the size of eQVzz/h, for the isotope's tabulated quadrupole moment Q (Stone, IAEA, INDC(NDS)-0833, 2021). A site's number counts its element's sites in the structure's order.", "The remaining notes are on the crystal's structure and ground state.", "The gap of a halide in r²SCAN is typically 25 to 35% too narrow, by our tests."], "caution": "Some of these results are doubtful; see the notes after them.", "values": {"sites": {"Sr": {"Vzz_1e21_V_per_m2": 2.58, "asymmetry": 0.48, "isotope": "87Sr", "quadrupole_coupling_size_MHz": 19.0, "highest_NQR_line_MHz": 3.11}, "Zn1": {"Vzz_1e21_V_per_m2": 2.01, "asymmetry": 0.65, "Vzz_axis": "at 88° to its shortest bond (to F)", "isotope": "67Zn", "quadrupole_coupling_size_MHz": 5.92, "highest_NQR_line_MHz": 1.66}, "Zn2": {"Vzz_1e21_V_per_m2": 2.26, "asymmetry": 0.82, "Vzz_axis": "at 87° to its shortest bond (to F)", "isotope": "67Zn", "quadrupole_coupling_size_MHz": 6.67, "highest_NQR_line_MHz": 1.82}, "Zn3": {"Vzz_1e21_V_per_m2": 1.32, "asymmetry": 0.96, "Vzz_axis": "at 67° to its shortest bond (to F)", "isotope": "67Zn", "quadrupole_coupling_size_MHz": 3.88, "highest_NQR_line_MHz": 1.03}, "Zn4": {"Vzz_1e21_V_per_m2": -1.29, "asymmetry": 0.86, "Vzz_axis": "at 14° to its shortest bond (to F)", "isotope": "67Zn", "quadrupole_coupling_size_MHz": 3.81, "highest_NQR_line_MHz": 1.03}, "F1": {"Vzz_1e21_V_per_m2": 5.03, "asymmetry": 0.65}, "F2": {"Vzz_1e21_V_per_m2": -7.96, "asymmetry": 0.53}, "F3": {"Vzz_1e21_V_per_m2": -7.74, "asymmetry": 1.0}, "F4": {"Vzz_1e21_V_per_m2": 5.23, "asymmetry": 0.54}, "F5": {"Vzz_1e21_V_per_m2": -3.54, "asymmetry": 0.96}, "F6": {"Vzz_1e21_V_per_m2": -4.87, "asymmetry": 0.48}, "F7": {"Vzz_1e21_V_per_m2": -3.28, "asymmetry": 0.18}, "F8": {"Vzz_1e21_V_per_m2": -7.42, "asymmetry": 0.92}, "F9": {"Vzz_1e21_V_per_m2": -3.95, "asymmetry": 0.68}}}, "structure": {"cell": {"a": 6.853, "b": 7.215, "c": 7.392, "alpha": 94.55, "beta": 93.98, "gamma": 115.88}, "sites": [["Sr", "2i", 0.3188, 0.7005, 0.1262], ["Zn", "1a", 0, 0, 0], ["Zn", "2i", 0.1817, 0.3779, 0.7017], ["Zn", "2i", 0.1994, 0.8728, 0.6769], ["Zn", "2i", 0.392, 0.2738, 0.375], ["F", "2i", 0.0696, 0.286, 0.9367], ["F", "2i", 0.0829, 0.1169, 0.2687], ["F", "2i", 0.1175, 0.7666, 0.4179], ["F", "2i", 0.1218, 0.616, 0.7956], ["F", "2i", 0.2975, 0.0215, 0.9495], ["F", "2i", 0.3116, 0.1806, 0.627], ["F", "2i", 0.313, 0.5107, 0.475], ["F", "2i", 0.4858, 0.0617, 0.3097], ["F", "2i", 0.4939, 0.5556, 0.8296]], "relaxed_in": "r²SCAN", "starting_structure": "a guess, made by putting other elements into another crystal's structure, and relaxing or resizing it with learned potentials"}, "ground_state": {"method": "r²SCAN", "program": "dft", "energy_above_hull_meV_per_atom": 21, "magnetic_order": "none"}, "notes_on_the_results": {"notes": ["Where the asymmetry is near 1, Vzz's sign and axis say little."]}, "run_times": {"this_property": ["r²SCAN single point with electric field gradients (27 atoms, 120 k-points): 13 s on 16 vCPUs (AMD EPYC)."]}}